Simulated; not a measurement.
{"formula": "C14H8F6N2", "space_group": "P2_1/c", "property": "band gap", "method": {"name": "HSE06, without phonons or spin–orbit coupling, but for the values that name the coupling", "program": "dft", "known_error": ""}, "notes": ["Coordinates of k are in the reciprocal axes of the conventional cell."], "values": {"band_gap_eV": 3.08, "gap_type": "indirect", "valence_top_at": "zone-boundary point k = (0.5, 0.5, 0)", "conduction_bottom_at": "zone-boundary point k = (0.5, 0, 0)", "least_direct_gap_eV": 3.11, "least_direct_gap_at": "zone-boundary point k = (0.5, 0.5, 0)", "band_gap_with_spin_orbit_eV": 3.08}, "structure": {"cell": {"a": 4.601, "b": 9.363, "c": 14.585, "beta": 105.61}, "sites": [["C", "4e", 0.0554, 0.1869, 0.0187], ["C", "4e", 0.0546, 0.7408, 0.6488], ["C", "4e", 0.0961, 0.1594, 0.9291], ["C", "4e", 0.1374, 0.7055, 0.9696], ["C", "4e", 0.2435, 0.6487, 0.1374], ["C", "4e", 0.2874, 0.6217, 0.0473], ["C", "4e", 0.3978, 0.5587, 0.2218], ["H", "4e", 0.0228, 0.719, 0.7181], ["H", "4e", 0.1738, 0.1237, 0.0794], ["H", "4e", 0.1752, 0.6832, 0.901], ["H", "4e", 0.2456, 0.0747, 0.9196], ["N", "4e", 0.4842, 0.5096, 0.0411], ["F", "4e", 0.3199, 0.0805, 0.7105], ["F", "4e", 0.2986, 0.0635, 0.2578], ["F", "4e", 0.3274, 0.6022, 0.3016]], "relaxed_in": "r²SCAN+rVV10", "starting_structure": "a measured one from the Crystallography Open Database"}, "ground_state": {"method": "r²SCAN+rVV10", "program": "dft", "energy_above_hull_meV_per_atom": 324, "band_gap_eV": 2.09, "magnetic_order": "none"}, "notes_on_the_results": {"notes": ["Spin–orbit coupling doesn't change the gap in r²SCAN on this structure, and so is taken not to change HSE06's.", "The remaining notes are on the crystal's structure and ground state.", "Its volume ends 8% smaller than in the measured structure from which it began. The calculation leaves out thermal and zero-point expansion."]}, "run_times": {"this_property": ["HSE06 single point with band energies (60 atoms, 20 k-points, bands at 8 k-points): 52 s on 32 vCPUs (Intel Xeon).", "r²SCAN single point, 2 runs (60 atoms): 12 s (16 k-points) and 23 s (64 k-points) on 16 vCPUs (Intel Xeon).", "r²SCAN single point with band energies, 3 runs (60 atoms, 16 k-points): from 13 s (bands at 10 k-points) to 33 s (bands at 49 k-points) on 16 vCPUs (Intel Xeon), summing to 78 s.", "r²SCAN+SOC single point with band energies (60 atoms, 16 k-points, with a search for the band edges over many further k-points): 43 s on 16 vCPUs (Intel Xeon).", "Together these used 69 vCPU-minutes.", "Of these, the runs added for a study of the band edges with spin–orbit coupling (methods run: r²SCAN, r²SCAN+SOC) used 42 vCPU-minutes.", "A calculation may also rest on runs that weren't added for it."]}}